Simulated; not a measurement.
{"formula": "Y3CSe", "space_group": "C2/c", "property": "plasma frequency and Fermi velocity", "method": {"name": "r²SCAN", "program": "The DFT code and BoltzTraP2 26.3.1", "known_error": "In our tests on 28 metals, its plasma frequencies missed the measured ones by 13% in the median and were mostly too high, most of all in the magnets Fe and FeSn, at 1.7 and 2.6 times the measured."}, "notes": ["BoltzTraP2 interpolated the bands from 962 irreducible k-points. The sums over the Fermi surface are at 300 K, without spin–orbit coupling. The plasma frequency is Drude's, unscreened. All electrons are taken to have one mean free path λ, which isn't calculated. Correlations that make electrons heavier are left out.", "These are the figures of the magnetic order that is given, and can change much with that order."], "caution": "The crystal's structure or ground state is in some doubt; see the notes after the results.", "structure": {"cell": {"a": 13.036, "b": 11.334, "c": 6.505, "beta": 98.37}, "sites": [["Y", "8f", 0.104, 0.0819, 0.1103], ["Y", "8f", 0.103, 0.2381, 0.6107], ["Y", "8f", 0.111, 0.3983, 0.1316], ["C", "4e", 0, 0.252, 0.25], ["C", "4e", 0, 0.921, 0.25], ["Se", "8f", 0.2459, 0.4179, 0.5133]], "relaxed_in": "r²SCAN", "starting_structure": "a calculated one from the Alexandria database"}, "values": {"plasma_frequency_eV": 1.58, "rms_fermi_velocity_1e5_m_per_s": 2.44, "resistivity_times_mean_free_path_1e-16_ohm_m2": 51.3, "lowest_plasma_frequency_eV": 1.14, "highest_plasma_frequency_eV": 2.06, "resistivity_times_mean_free_path_along_best_axis_1e-16_ohm_m2": 31.6, "resistivity_times_mean_free_path_along_worst_axis_1e-16_ohm_m2": 89.8, "spin_polarisation_of_current_percent": -11}, "ground_state": {"method": "r²SCAN", "program": "dft", "energy_above_hull_meV_per_atom": 54, "magnetic_order": "ferromagnetic"}, "notes_on_the_results": {"notes": ["The plasma frequency is 2.06 eV at 6° from the normal to the ab plane, 1.41 at 6° from a and 1.14 along b, with a root mean square of 1.58.", "The resistivity times λ is 31.6 × 10⁻¹⁶ Ω m² at 4° from the normal to the ab plane, 63.5 at 4° from a and 89.8 along b, with a harmonic mean of 51.3.", "The mean plasma frequency is 1.06 eV for the majority spin and 1.18 eV for the minority spin, which add in squares. In these sums the two spins have 0.20 and 0.18 states per eV and atom, with root-mean-square velocities of 2.25 and 2.63 × 10⁵ m/s. With one relaxation time, the current's spin polarisation is 11%, in favour of the minority spin.", "The remaining notes are on the crystal's structure and ground state.", "DFT often gives a metal weak moments that the real one lacks, so this one's may not be real."]}, "run_times": {"this_property": ["r²SCAN single point with band energies, 8 runs (20 atoms, 192 k-points, spin-polarised): from 66 s (bands at 47 k-points) to 5.0 min (bands at 320 k-points) on 16 vCPUs, summing to 23 min.", "BoltzTraP2, band interpolation and Boltzmann transport, 4 runs (20 atoms): from 4 s (15 bands, 47 irreducible k-points) to 7 s (16 bands, 962 irreducible k-points) on 4 vCPUs (AMD EPYC), summing to 20 s.", "Together these used 6.2 vCPU-hours."]}}